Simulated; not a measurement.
{"formula": "ZnAlB", "space_group": "P-3m1", "property": "relaxed structure and formation energy", "method": {"name": "r²SCAN", "program": "dft", "known_error": "On alloys and other crystals with few anions or none in our tests, it missed measured formation enthalpies by 0.05 eV per atom and volumes by 1.5% on average. Its competing phases and elements may have used any of our builds. Put on one zero, their energies agreed within 0.13 meV per atom in nine of ten, but about one magnetic run in fifty ended in another state."}, "notes": ["A learned potential took the relaxation's first steps, and DFT finished it. No distortion of lower symmetry was looked for, except any that an order of spins or orbitals brings, so the crystal may be unstable against one.", "The hull is built from a list of measured and predicted phases of these elements, in the same method. Most of those were relaxed by a learned potential and then loosely by DFT, which in a few left the potential's cell as it was.", "The states at the Fermi level are averaged over about 0.1 eV.", "The formation energy is relative to hcp Zn, fcc Al and α-rhombohedral B."], "values": {"formation_energy_eV_per_atom": 0.019, "energy_above_hull_meV_per_atom": 50, "cohesive_energy_eV_per_atom": 3.73, "band_gap_eV": 0.0, "states_at_fermi_level_per_eV_per_atom": 0.19, "unenhanced_sommerfeld_coefficient_mJ_per_K2_per_mol_of_atoms": 0.46, "density_g_per_cm3": 4.75, "volume_Å3_per_atom": 12.02, "magnetic_order": "none", "dimensions_of_bonding": 3, "is_polar": false, "nearest_neighbours_Å": {"B–B": 1.72, "Al–B": 2.34, "Zn–Zn": 2.62}, "neighbours": {"Zn": "9 Zn (3 at 2.62 and 6 at 2.97 Å) and 3 Al at 2.69 Å [cuboctahedron]", "Al": "6 B (3 at 2.34 and 3 at 2.43 Å), 3 Zn at 2.69 Å and 6 Al at 2.97 Å", "B": "3 B at 1.72 Å and 6 Al (3 at 2.34 and 3 at 2.43 Å)"}, "lowest_mixture_of_other_formulas": [{"formula": "Al23B50", "space_group": "P-1", "share_of_atoms": 0.487, "formation_energy_eV_per_atom": -0.065, "structure_is_from": "the Materials Project"}, {"formula": "Zn", "share_of_atoms": 0.333}, {"formula": "Al", "share_of_atoms": 0.18}], "energy_above_that_mixture_meV_per_atom": 50}, "structure": {"cell": {"a": 2.97, "c": 9.443}, "sites": [["Zn", "2d", "1/3", "2/3", 0.1052], ["Al", "2c", 0, 0, 0.3249], ["B", "2d", "1/3", "2/3", 0.5068]], "relaxed_in": "r²SCAN", "before_relaxation": {"source": "a calculated one from the Alexandria database", "space_group": "P-3m1", "cell": {"a": 2.996, "c": 9.546}, "sites": [["Zn", "2d", "1/3", "2/3", 0.1063], ["Al", "2c", 0, 0, 0.3262], ["B", "2d", "1/3", "2/3", 0.5068]]}}, "notes_on_the_results": {"notes": ["Another structure of this formula, one built by analogy with a form of BeAlB, in space group F-43m, lies 65 meV per atom above the crystal.", "No lower state came from starting with parallel spins."]}, "run_times": {"relaxation_and_ground_state": ["The learned potential PET-MAD, first guess at the structure, which DFT may not use (6 atoms): 10 s on 4 vCPUs (Intel Xeon).", "r²SCAN single point, 5 runs (6 atoms): from 6 s (144 k-points, spin-polarised) to 12 s (1,734 k-points) on 4 vCPUs (AMD EPYC), summing to 42 s.", "r²SCAN relaxation (6 atoms, 676 k-points, 6 steps): 12 s on 4 vCPUs (AMD EPYC).", "r²SCAN relaxation (6 atoms, 1,734 k-points, 6 steps): 9 s on 16 vCPUs (AMD EPYC).", "r²SCAN single point with band energies (6 atoms, 845 k-points, bands at 351 k-points): 10 s on 4 vCPUs (AMD EPYC).", "Together these used 7.3 vCPU-minutes."]}}